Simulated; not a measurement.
{"defect": "a vacancy of Si", "passivant": "2 H", "place": "0.7 Å into the 4H-SiC from interface 1, the Si face, (0001), of 4H-SiC under SiO₂", "stack": "SiO₂ on the polar faces of 4H-SiC", "series": ["H at one Si vacancy (at Si177, a vacancy of Si) in a stack of SiO₂ on the polar faces of 4H-SiC, by the number of passivating atoms"], "model": "The clean cell has 282 atoms and is 11.1 × 11.1 Å in the plane. It repeats 15 Å of 4H-SiC and 11 Å of amorphous SiO₂, with no vacuum. In the plane the 4H-SiC has r²SCAN's lattice constant (a = 3.078 Å). The film is one small, fully bonded network of about 2.2 g/cm³, which stands in for the glass. Interface 1 has 11 Si–O bonds to the film, with one C adatom on three Si. Interface 2 has eight C–Si and three C–O bonds to the film. The cell is one of 48 networks that were annealed by switching bonds under a model of springs, with eight H atoms on chosen sorts of site. The learned potential PET-MAD relaxed the lowest, and r²SCAN chose among eight for a low energy, a clean gap, a small field in the channel and a usual density. The cell was aged until 47 anneals and pushes with PET-MAD proposed nothing that r²SCAN put 0.01 eV lower. r²SCAN then relaxed its atoms and its period. A real interface has many local structures, and this is only one.", "method": "Plane-wave PAW DFT in our DFT code, with waves that fade out about a cutoff of 510 eV and end at 561, the one k-point (¼, ¼, ¼) and 0.01 eV of Gaussian smearing. The meta-GGA r²SCAN and the screened hybrid HSE06 each relaxed all the atoms, at a fixed lattice. The learned potential PET-MAD, which knows no charge, relaxed 82 starts of the bare defect and 54 with the passivant, and proposed their forms. Rough neutral single points, and then the relaxed states' orbitals, suggested which charges could be stable with the Fermi level between about -1.6 and 4.7 eV on HSE06's scale below. No charge past ±4 was tried, nor past ±2 in a cell that differs from the clean one only by an O atom or an added H. r²SCAN relaxed the likeliest forms, and any that were built by rule, with the charge +4, +3, +2, +1, 0, −1, −2, −3 or −4 when bare and +4, +3, +2, +1, 0, −1 or −2 with the passivant. In each charge that the bare defect or the passivated one held, it also relaxed any new form among the lowest two that another learned potential found from those forms and 32 or more distortions. For the bare and the passivated defect that search had two rounds, whose starts and forms are counted together, repeats included. The second had more and other distortions, and handed up to twice as many forms to r²SCAN. Since the first binding energies suggested that the two cells had settled differently, each was then also started from the other's stable states, with the passivant taken out or put in as ions. HSE06 relaxed the lowest of them, and further starts. Each charge's lowest state was then solved again with a free spin and a search for lower electronic states. A charge counts only if it stays at the defect, and its periodic images are removed by this study's own solution of Komsa and Pasquarello's model for layered dielectrics. The single points are only of the charges that HSE06 holds. So small a cell can't show a shallow level. A layer's band edges are calculated apart, in the same functional on a k-mesh, and lined up by the potential at its inner atoms. They are the bulk material's, and lack a thin layer's confinement, though a monolayer's are those of the lone sheet. A crystal's have r²SCAN's shift from spin–orbit coupling, which nothing else has, and a glass's lie in the tails of its bands. No energy has vibrations or temperature.", "known_errors": "Against 10 measured activation energies of H₂'s reaction with dangling bonds and of the H's loss, with zero-point terms, HSE06 was 0.35 eV off on average (16% of their size). That missed our marks, but beat predicting no change between like cases. The others' mean misses were: HISS 0.36 eV (17%), r²SCAN 0.39 eV (18%). At the Si and Ge of a channel, its barriers counted from H₂ in the gas were on average 0.33 eV too low (21%), and its energies to free an H atom 0.48 eV too high (18%). Some of the measured barriers count from H₂ dissolved in the oxide, which could move that first error by 0.1 eV (6%) either way. Those are all in Si, SiGe, SiC or SiO₂, and no other material's, passivant's or step's energy was checked. r²SCAN's anharmonic X–H stretches were on average 2.6% from 12 measured ones, some of them on free surfaces. That failed our check, as it did no better between like cases than predicting no change. Against 10 measured levels of dangling bonds at Si and SiC under SiO₂, HSE06 was 0.58 eV off on average (28% of the gap). That failed our check, as it did no better between like cases than predicting no change. On Si its +1/0 levels were on average 0.31 eV too low (28%), and its 0/−1 levels 0.13 eV too high (12%). On SiC those of a C adatom over a second-layer C, which may not be the measured centre, were 2.01 eV too high (62%). On the hollow site, which was tried afterwards, its +1/0 level was 0.43 eV too low (13%), and its 0/−1 level 0.92 eV too high (28%). Against 46 measured levels of main-group defects in bulk crystals, placed in the middle of such stacks' channels, HSE06 gave a value for 43, and was 0.13 eV off on average (7% of the gap). That missed our marks, but beat predicting no change between like cases. Against 24 measured levels of transition metals placed likewise, HSE06 was 0.18 eV off on average (13% of the gap). That passed our check. Against 9 measured levels in insulators, which are less surely assigned, HSE06 gave a value for 7, and was 0.54 eV off on average (8% of the insulator's calculated gap), mostly too low. That missed our marks, but beat predicting no change between like cases. Against 36 measured valence offsets at insulators, HSE06 was 0.73 eV off on average (36% of their size), mostly too low. That missed our marks, but beat predicting no change between like cases. HSE06's isotropic hyperfine couplings were a median of 22% from 9 measured ones. That missed our marks, but beat predicting no change between like cases. This stack's HSE06 barrier for holes from 4H-SiC into amorphous SiO₂, at its (0001) face, is 0.64 eV (23%) under the median of 4 laboratories' measurements, which span 1.1 eV. This stack's HSE06 barrier for electrons from the valence edge of 4H-SiC into amorphous SiO₂, at its (0001) face, is 0.72 eV (12%) under one laboratory's measurement. A 4×4 k-mesh moved r²SCAN's formation energies of seven defects by up to 0.03 eV (about 1%) in a stack on Si that is 12 Å wide, and a Si vacancy's by 0.18 eV (about 5%) in one of 11 Å. The search for forms had one round unless the method says two, and it can miss a lower one, above all in a glass. After one round, a harder search put some charge over 0.1 eV lower in r²SCAN in 18 of 70 random defects, by 0.55 eV on average (19% of those formation energies) and up to 1.3. After two, a third round did so in 8 of 50 others, by 0.47 eV on average (23% of those formation energies) and up to 1.0. A state with fewer than two unpaired electrons had our DFT code's light search for lower electronic states, and its standard one lowered none of 180 such states. In 139 defects, VASP's r²SCAN levels on the same structures differed by 0.02 eV on average (0.8% of the first layer's HSE06 gap). In 73 cases drawn at random, a wider search from another seed found a passivated form over 0.1 eV lower in r²SCAN for 21, by up to 3.44 eV (74% of its binding energy). In 69 cases, VASP's r²SCAN binding energy on the same structures differed by 0.03 eV on average (0.5%).", "notes": ["In HSE06's charge +4 the passivant has left the defect's own atoms, and bonds to O190 and O235.", "In HSE06's charge +3 the passivant has left the defect's own atoms, and bonds to O190 and O277.", "In HSE06's charge +2 the passivant has left the defect's own atoms, and bonds to O190 and O277.", "The lone interstitial: In HSE06's charge +1 it brings the new bonds Si87–H283 and C102–H283. In HSE06's charge −1 it brings the new bonds Si76–H283, Si81–H283, Si87–H283 and Si116–H283.", "At a level outside the gap of 4H-SiC, one of the two charges would in time give its carrier to those bands. It stays at the defect here, since this thin cell's gap is wider or its own atoms hold it.", "Bare: In HSE06's charge +2, +1 and 0 a neighbouring C has moved into the vacant site and left its own, which makes another defect. So a level between such a charge and another joins two different defects.", "Bare: In HSE06 these atoms have left their sites in the clean stack, by up to 3.3 Å: in charge +2, O277; in charge +1 and 0, O222; in charge −1, Si173. The energies and levels of such a charge include that rearrangement.", "Bare: In HSE06's charge −1 the defect's rebonding has left C155 short of a bond, about 5 Å away and 1.4 Å into the 4H-SiC from interface 1, the Si face, (0001), of 4H-SiC under SiO₂. In charge −1 an unpaired electron is centred there. In HSE06's charge −1 the defect's rebonding has left C158 short of a bond, about 4 Å away and 1.5 Å into the 4H-SiC from interface 1, the Si face, (0001), of 4H-SiC under SiO₂. In charge −1 an unpaired electron is centred there. A carrier on such an atom counts as staying at the defect, but the place given and the model of the images don't follow it there. ", "Bare: HSE06's charge −1 has opposed spins, and is a broken-symmetry state.", "With the passivant: In HSE06's charge +4, +3 and +2 a neighbouring C has moved into the vacant site and left its own, which makes another defect. So a level between such a charge and another joins two different defects.", "With the passivant: In HSE06 these atoms have left their sites in the clean stack, by up to 3.3 Å: in charge +4, O277; in charge +3 and +2, O222. The energies and levels of such a charge include that rearrangement.", "With the passivant: In charge +4 it lies 1.3 Å into the amorphous SiO₂ from interface 1, the Si face, (0001), of 4H-SiC under SiO₂.", "With the passivant: In charge +3 it lies 1.5 Å into the amorphous SiO₂ from interface 1, the Si face, (0001), of 4H-SiC under SiO₂.", "With the passivant: In charge +2 it lies 1.5 Å into the amorphous SiO₂ from interface 1, the Si face, (0001), of 4H-SiC under SiO₂.", "With the passivant: HSE06's charge 0 has opposed spins, and is a broken-symmetry state."], "conventions": "Edges, levels and orbitals count from each functional's own valence edge of 4H-SiC, where that layer comes nearest to the bare defect, though a lone interstitial inside that layer counts from the edge at its own place. A built-in field makes that edge vary with depth, which moves any energy that changes the charge. A binding energy is what it takes to remove the passivant, and a reaction energy is negative where passivation gives energy off. An energy at an edge or at mid-gap has the Fermi level there in 4H-SiC, and each defect in its lowest held charge. Atoms keep their numbers in the clean stack, added ones follow those, and z runs across the layers. Each near atom is at its periodic image nearest the defect, so a bond may cross the cell's edge. An IAO charge is an atom's charge in our DFT code's intrinsic atomic orbitals.", "band_edges_eV": {"HSE06": {"4H-SiC": {"valence": 0.0, "conduction": 3.13}, "amorphous SiO₂": {"valence": -2.18, "conduction": 5.3}}, "HISS": {"4H-SiC": {"valence": 0.0, "conduction": 3.67}, "amorphous SiO₂": {"valence": -2.55, "conduction": 5.99}}, "TASK": {"4H-SiC": {"valence": 0.0, "conduction": 2.96}, "amorphous SiO₂": {"valence": -2.02, "conduction": 6.48}}, "r²SCAN": {"4H-SiC": {"valence": 0.0, "conduction": 2.6}, "amorphous SiO₂": {"valence": -1.76, "conduction": 4.6}}, "G₀W₀ from HSE06, in the bulk crystal, on HSE06's scale, with no like correction to the defect's levels": {"known_error": "G₀W₀'s edges aren't shown to be better than the hybrids'. It has no vertex terms or vibrations, its gap of Si is 1.41 eV, or 26% over the 1.12 measured at room temperature, and a start from r²SCAN made seven crystals' gaps 6 to 15% narrower.", "4H-SiC": {"valence": -0.68, "conduction": 3.01}}}, "binding_energy_eV": {"against 2 free H atoms": {"with both in charge +2": {"HSE06": 2.75, "HISS": 2.71, "r²SCAN": 2.82}, "with both in charge 0": {"HSE06": 7.16, "HISS": 7.7, "r²SCAN": 7.51}, "with both in charge −1": {"HSE06": 8.4, "HISS": 8.49, "r²SCAN": 8.24}, "with both in charge −2": {"HSE06": 8.61, "HISS": 8.79, "r²SCAN": 8.42}, "at the valence edge": {"HSE06": 4.41, "HISS": 4.9, "r²SCAN": 4.93}, "at mid-gap": {"HSE06": 6.8, "HISS": 6.99, "r²SCAN": 7.4}, "at the conduction edge": {"HSE06": 8.31, "HISS": 8.36, "r²SCAN": 8.28}}, "against 2 separate atoms of interstitial H, as found at one place 7.0 Å into the 4H-SiC": {"at the valence edge, where HSE06 gives that the charge +1": {"r²SCAN": 2.24}, "at mid-gap, where HSE06 gives that the charge +1": {"HSE06": 6.59, "r²SCAN": 7.31}, "at the conduction edge, where HSE06 gives that the charge −1": {"HSE06": 5.86, "r²SCAN": 5.96}}}, "reaction_energy_at_mid-gap_eV": {"exchanging atoms with H₂ molecules": {"HSE06": -2.27, "HISS": -2.46, "r²SCAN": -2.73}}, "effect on the gap of 4H-SiC": {"bare, it has a deep level in the gap; with the passivant, it has a deep level in the gap": ["HSE06", "HISS", "TASK", "r²SCAN"]}, "lowest_held_charges_as_the_Fermi_level_rises_through_that_gap": {"bare": {"HSE06": ["+2", "+1", "0", "−2", "−3"], "HISS": ["+2", "+1", "−1", "−2", "−3"], "TASK": ["+2", "+1", "−2", "−3"], "r²SCAN": ["+2", "+1", "−2", "−3"]}, "passivated": {"HSE06": ["+4", "0", "−1", "−2"], "HISS": ["+4", "0", "−1", "−2"], "TASK": ["0", "−1", "−2"], "r²SCAN": ["0", "−1", "−2"]}}, "charge_transition_levels_eV": {"bare": {"+2/+1": {"HSE06": 1.28, "HISS": 1.48, "TASK": 0.67, "r²SCAN": 0.74}, "+1/0": {"HSE06": 2.22, "HISS": 2.69, "TASK": 1.98, "r²SCAN": 1.85}, "+1/−2": {"HSE06": 2.27, "HISS": 2.6, "TASK": 1.68, "r²SCAN": 1.71}, "0/−1, which are never the lowest together in HSE06": {"HSE06": 2.51, "HISS": 2.48, "TASK": 1.4, "r²SCAN": 1.61}, "0/−2": {"HSE06": 2.29, "HISS": 2.56, "TASK": 1.53, "r²SCAN": 1.64}, "−1/−2, which are never the lowest together in HSE06": {"HSE06": 2.06, "HISS": 2.63, "TASK": 1.66, "r²SCAN": 1.67}, "−2/−3": {"HSE06": 2.83, "HISS": 3.25, "TASK": 2.47, "r²SCAN": 2.46}, "−3/−4": {"HSE06": 3.45, "HISS": 3.98, "TASK": 3.09, "r²SCAN": 3.05}}, "passivated": {"+4/+3, which are never the lowest together in HSE06": {"HSE06": 0.61, "HISS": 0.77, "TASK": -0.06, "r²SCAN": 0.09}, "+4/0": {"HSE06": 0.19, "HISS": 0.34, "TASK": -0.61, "r²SCAN": -0.33}, "+3/+2, which are never the lowest together in HSE06": {"HSE06": 1.05, "HISS": 1.42, "TASK": 0.7, "r²SCAN": 0.7}, "+2/0, which are never the lowest together in HSE06": {"HSE06": -0.45, "HISS": -0.41, "TASK": -1.53, "r²SCAN": -1.05}, "0/−1": {"HSE06": 1.27, "HISS": 1.7, "TASK": 1.07, "r²SCAN": 0.87}, "−1/−2": {"HSE06": 1.85, "HISS": 2.32, "TASK": 1.51, "r²SCAN": 1.49}}}, "agreement_of_the_functionals": {"spread_of_the_binding_energy_at_mid-gap": "0.60 eV, or 9% of HSE06's binding energy", "all_give_the_reaction_with_the_elements_one_sign": true}, "bare_at_mid-gap_in_HSE06": [{"charge": "+1", "net_spin_moment_mu_B": 1, "atoms": [{"atom": "O222", "bonds_angstrom": {"Si148": 1.763, "Si179": 1.787, "Si176": 1.869}, "bond_angles_degrees": [113.0, 116.7, 119.0], "iao_charge": -0.79, "iao_charge_in_the_clean_stack": -0.9}, {"atom": "C163", "bonds_angstrom": {"C164": 1.551, "C161": 1.595, "Si194": 2.028}, "bond_angles_degrees": [102.2, 117.4, 140.4], "iao_charge": -0.28, "iao_charge_in_the_clean_stack": -1.07}, {"atom": "C161", "bonds_angstrom": {"C163": 1.595, "Si173": 1.908, "Si174": 1.943, "Si146": 2.004}, "bond_angles_degrees": [99.9, 104.9, 105.0, 106.6, 116.9, 121.8], "iao_charge": -0.74, "iao_charge_in_the_clean_stack": -1.08}, {"atom": "C164", "bonds_angstrom": {"C163": 1.551, "Si149": 1.896, "Si180": 1.906, "Si169": 1.908}, "bond_angles_degrees": [102.0, 105.0, 106.8, 110.9, 111.2, 120.3], "iao_charge": -0.79, "iao_charge_in_the_clean_stack": -1.1}, {"atom": "Si148", "bonds_angstrom": {"O222": 1.763, "C134": 1.841, "C130": 1.842, "C135": 1.859}, "bond_angles_degrees": [99.5, 108.9, 110.0, 110.0, 112.5, 115.3], "iao_charge": 1.24, "iao_charge_in_the_clean_stack": 1.07}, {"atom": "Si176", "bonds_angstrom": {"C160": 1.797, "O222": 1.869, "C158": 1.886, "C181": 1.957}, "bond_angles_degrees": [76.6, 100.4, 102.6, 113.3, 124.5, 130.0], "iao_charge": 1.14, "iao_charge_in_the_clean_stack": 0.99}, {"atom": "Si179", "bonds_angstrom": {"O277": 1.605, "O222": 1.787, "C153": 1.825, "C165": 1.864}, "bond_angles_degrees": [92.3, 99.8, 110.4, 115.1, 117.5, 119.4], "iao_charge": 1.42, "iao_charge_in_the_clean_stack": 1.27}, {"atom": "Si194", "bonds_angstrom": {"O229": 1.598, "O234": 1.646, "O277": 1.657, "C163": 2.028}, "bond_angles_degrees": [97.1, 99.1, 106.1, 107.9, 109.3, 135.0], "iao_charge": 1.59, "iao_charge_in_the_clean_stack": 1.8}], "distances_across_the_defect_angstrom": {"C163–C164": 1.55, "C163–C161": 1.6, "C161–C164": 2.69, "O222–C163": 2.82, "O222–C161": 3.29, "O222–C164": 3.46}, "new_bonds_angstrom": {"Si148–O222": 1.76, "C161–C163": 1.6, "C163–C164": 1.55, "C163–Si194": 2.03, "Si176–O222": 1.87, "Si179–O222": 1.79}, "broken_bonds_angstrom": {"Si148–C163": 3.63, "C163–Si176": 3.84, "C163–Si179": 3.4, "Si194–O222": 3.19}, "largest_move_of_a_host_atom_angstrom": {"within 5 Å": 3.23, "beyond": 0.8}, "hirshfeld_spins": {"C163": 0.55}, "hyperfine_couplings_MHz": [{"atom": "C163", "isotope": "C-13", "isotropic": 109.9, "principal_values": [42.0, 43.3, 244.6]}, {"atom": "Si169", "isotope": "Si-29", "isotropic": -72.6, "principal_values": [-85.2, -66.7, -65.9]}, {"atom": "Si174", "isotope": "Si-29", "isotropic": -65.7, "principal_values": [-75.3, -61.3, -60.6]}, {"atom": "Si194", "isotope": "Si-29", "isotropic": 53.1, "principal_values": [48.2, 52.5, 58.6]}], "localised_orbitals": [{"eV": 0.21, "spin": "up", "filling": 1.0, "share_on_the_near_atoms": 0.82, "largest_shares": {"C163": 0.42, "C164": 0.09, "C161": 0.07}}, {"eV": 2.51, "spin": "down", "filling": 0.0, "share_on_the_near_atoms": 0.73, "largest_shares": {"C163": 0.35}}], "included_correction_for_periodic_images_eV": 0.1}], "passivated_in_HSE06": [{"charge": "+4", "net_spin_moment_mu_B": 0, "atoms": [{"atom": "H283", "bonds_angstrom": {"O190": 1.01}, "iao_charge": 0.42}, {"atom": "H284", "bonds_angstrom": {"O235": 0.987}, "iao_charge": 0.43}, {"atom": "O222", "bonds_angstrom": {"C163": 1.314, "Si194": 1.76}, "bond_angles_degrees": [127.0], "iao_charge": -0.52, "iao_charge_in_the_clean_stack": -0.9}, {"atom": "C163", "bonds_angstrom": {"O222": 1.314, "C164": 1.49, "C161": 1.508}, "bond_angles_degrees": [115.7, 118.5, 125.5], "iao_charge": 0.41, "iao_charge_in_the_clean_stack": -1.07}, {"atom": "C161", "bonds_angstrom": {"C163": 1.508, "Si173": 1.945, "Si174": 1.959, "Si146": 2.013}, "bond_angles_degrees": [102.3, 105.4, 105.5, 106.2, 114.9, 121.2], "iao_charge": -0.76, "iao_charge_in_the_clean_stack": -1.08}, {"atom": "C164", "bonds_angstrom": {"C163": 1.49, "Si149": 1.946, "Si169": 1.954, "Si180": 1.96}, "bond_angles_degrees": [102.4, 103.8, 105.2, 107.7, 117.4, 119.3], "iao_charge": -0.79, "iao_charge_in_the_clean_stack": -1.1}, {"atom": "Si148", "bonds_angstrom": {"C134": 1.832, "C130": 1.842, "O277": 1.846, "C135": 1.853}, "bond_angles_degrees": [100.7, 108.0, 109.2, 110.4, 112.7, 115.2], "iao_charge": 1.22, "iao_charge_in_the_clean_stack": 1.07}, {"atom": "Si176", "bonds_angstrom": {"C160": 1.794, "O277": 1.855, "C158": 1.885, "C181": 1.961}, "bond_angles_degrees": [76.9, 102.7, 103.4, 113.5, 123.0, 129.6], "iao_charge": 1.13, "iao_charge_in_the_clean_stack": 0.99}], "distances_across_the_defect_angstrom": {"O222–C163": 1.31, "C163–C164": 1.49, "C163–C161": 1.51, "O222–C161": 2.39, "O222–C164": 2.41, "C161–C164": 2.66}, "new_bonds_angstrom": {"Si148–O277": 1.85, "C161–C163": 1.51, "C163–C164": 1.49, "C163–O222": 1.31, "Si176–O277": 1.86, "Si179–Si194": 2.35, "O190–H283": 1.01, "O235–H284": 0.99}, "broken_bonds_angstrom": {"Si148–C163": 3.54, "C163–Si176": 3.84, "C163–Si179": 3.45, "Si194–O277": 3.1}, "largest_move_of_a_host_atom_angstrom": {"within 5 Å": 2.91, "beyond": 0.43}, "localised_orbitals": [{"eV": 0.88, "spin": "both", "filling": 0.0, "share_on_the_near_atoms": 0.63, "largest_shares": {"C163": 0.37, "O222": 0.1, "C164": 0.06, "C161": 0.06}}], "included_correction_for_periodic_images_eV": 2.12}, {"charge": "+3", "net_spin_moment_mu_B": 1, "atoms": [{"atom": "H283", "bonds_angstrom": {"O277": 0.966}, "iao_charge": 0.46}, {"atom": "H284", "bonds_angstrom": {"O190": 1.001}, "iao_charge": 0.43}, {"atom": "O222", "bonds_angstrom": {"Si179": 1.737, "Si148": 1.817, "Si176": 1.896}, "bond_angles_degrees": [113.6, 115.9, 116.5], "iao_charge": -0.79, "iao_charge_in_the_clean_stack": -0.9}, {"atom": "C163", "bonds_angstrom": {"C164": 1.543, "C161": 1.579, "Si194": 1.975}, "bond_angles_degrees": [101.4, 118.6, 139.7], "iao_charge": -0.26, "iao_charge_in_the_clean_stack": -1.07}, {"atom": "C161", "bonds_angstrom": {"C163": 1.579, "Si173": 1.91, "Si174": 1.946, "Si146": 2.024}, "bond_angles_degrees": [99.8, 104.7, 105.2, 106.6, 116.5, 122.4], "iao_charge": -0.74, "iao_charge_in_the_clean_stack": -1.08}, {"atom": "C164", "bonds_angstrom": {"C163": 1.543, "Si180": 1.9, "Si169": 1.913, "Si149": 1.914}, "bond_angles_degrees": [102.3, 104.6, 106.8, 110.2, 112.3, 120.0], "iao_charge": -0.78, "iao_charge_in_the_clean_stack": -1.1}, {"atom": "Si148", "bonds_angstrom": {"O222": 1.817, "C130": 1.834, "C134": 1.836, "C135": 1.852}, "bond_angles_degrees": [99.0, 108.4, 108.5, 110.9, 113.2, 115.9], "iao_charge": 1.22, "iao_charge_in_the_clean_stack": 1.07}, {"atom": "Si176", "bonds_angstrom": {"C160": 1.792, "C158": 1.874, "O222": 1.896, "C181": 1.955}, "bond_angles_degrees": [76.9, 100.8, 103.0, 114.4, 122.4, 130.9], "iao_charge": 1.13, "iao_charge_in_the_clean_stack": 0.99}], "distances_across_the_defect_angstrom": {"C163–C164": 1.54, "C163–C161": 1.58, "C161–C164": 2.68, "O222–C163": 2.8, "O222–C161": 3.29, "O222–C164": 3.43}, "new_bonds_angstrom": {"Si148–O222": 1.82, "C161–C163": 1.58, "C163–C164": 1.54, "C163–Si194": 1.97, "Si176–O222": 1.9, "Si179–O222": 1.74, "O190–H284": 1.0, "O277–H283": 0.97}, "broken_bonds_angstrom": {"Si148–C163": 3.64, "C163–Si176": 3.87, "C163–Si179": 3.46, "Si194–O222": 3.24}, "largest_move_of_a_host_atom_angstrom": {"within 5 Å": 3.19, "beyond": 0.45}, "hirshfeld_spins": {"C163": 0.51}, "hyperfine_couplings_MHz": [{"atom": "C163", "isotope": "C-13", "isotropic": 96.0, "principal_values": [33.1, 33.8, 221.1]}, {"atom": "Si169", "isotope": "Si-29", "isotropic": -71.4, "principal_values": [-85.5, -64.7, -64.1]}, {"atom": "Si174", "isotope": "Si-29", "isotropic": -65.3, "principal_values": [-75.6, -60.5, -59.8]}, {"atom": "Si194", "isotope": "Si-29", "isotropic": 53.3, "principal_values": [42.4, 56.1, 61.4]}], "localised_orbitals": [{"eV": -0.88, "spin": "up", "filling": 1.0, "share_on_the_near_atoms": 0.45, "largest_shares": {"C163": 0.25, "C164": 0.07, "C161": 0.06}}, {"eV": 1.26, "spin": "down", "filling": 0.0, "share_on_the_near_atoms": 0.66, "largest_shares": {"C163": 0.39, "Si194": 0.08}}], "included_correction_for_periodic_images_eV": 1.17}, {"charge": "+2", "net_spin_moment_mu_B": 0, "atoms": [{"atom": "H283", "bonds_angstrom": {"O277": 0.965}, "iao_charge": 0.43}, {"atom": "H284", "bonds_angstrom": {"O190": 0.995}, "iao_charge": 0.43}, {"atom": "O222", "bonds_angstrom": {"Si179": 1.751, "Si148": 1.806, "Si176": 1.85}, "bond_angles_degrees": [114.7, 116.9, 117.2], "iao_charge": -0.79, "iao_charge_in_the_clean_stack": -0.9}, {"atom": "C163", "bonds_angstrom": {"C164": 1.595, "C161": 1.611, "Si194": 1.823}, "bond_angles_degrees": [102.0, 116.3, 141.6], "iao_charge": -0.57, "iao_charge_in_the_clean_stack": -1.07}, {"atom": "C161", "bonds_angstrom": {"C163": 1.611, "Si173": 1.887, "Si174": 1.911, "Si146": 1.991}, "bond_angles_degrees": [99.5, 105.0, 105.7, 106.0, 117.9, 121.5], "iao_charge": -0.74, "iao_charge_in_the_clean_stack": -1.08}, {"atom": "C164", "bonds_angstrom": {"C163": 1.595, "Si169": 1.869, "Si180": 1.876, "Si149": 1.884}, "bond_angles_degrees": [101.1, 104.7, 108.2, 110.5, 111.5, 120.5], "iao_charge": -0.79, "iao_charge_in_the_clean_stack": -1.1}, {"atom": "Si148", "bonds_angstrom": {"O222": 1.806, "C130": 1.837, "C134": 1.841, "C135": 1.852}, "bond_angles_degrees": [98.5, 109.5, 110.0, 110.3, 112.7, 115.2], "iao_charge": 1.22, "iao_charge_in_the_clean_stack": 1.07}, {"atom": "Si176", "bonds_angstrom": {"C160": 1.795, "O222": 1.85, "C158": 1.873, "C181": 1.959}, "bond_angles_degrees": [76.6, 100.5, 104.5, 114.5, 121.3, 130.5], "iao_charge": 1.13, "iao_charge_in_the_clean_stack": 0.99}], "distances_across_the_defect_angstrom": {"C163–C164": 1.59, "C163–C161": 1.61, "C161–C164": 2.72, "O222–C163": 2.88, "O222–C161": 3.34, "O222–C164": 3.51}, "new_bonds_angstrom": {"Si148–O222": 1.81, "C161–C163": 1.61, "C163–C164": 1.59, "C163–Si194": 1.82, "Si176–O222": 1.85, "Si179–O222": 1.75, "O190–H284": 1.0, "O277–H283": 0.96}, "broken_bonds_angstrom": {"Si148–C163": 3.68, "C163–Si176": 3.88, "C163–Si179": 3.47, "Si194–O222": 3.24}, "largest_move_of_a_host_atom_angstrom": {"within 5 Å": 3.21, "beyond": 0.51}, "localised_orbitals": [{"eV": 0.57, "spin": "both", "filling": 1.0, "share_on_the_near_atoms": 0.72, "largest_shares": {"C163": 0.43, "Si194": 0.1, "C164": 0.07}}], "included_correction_for_periodic_images_eV": 0.55}, {"charge": "0", "net_spin_moment_mu_B": 0, "atoms": [{"atom": "H283", "bonds_angstrom": {"O222": 0.958}, "iao_charge": 0.41}, {"atom": "H284", "bonds_angstrom": {"C163": 1.095}, "iao_charge": 0.2}, {"atom": "O222", "bonds_angstrom": {"H283": 0.958, "Si194": 1.629}, "bond_angles_degrees": [121.4], "iao_charge": -0.85, "iao_charge_in_the_clean_stack": -0.9}, {"atom": "C163", "bonds_angstrom": {"H284": 1.095, "Si179": 1.849, "Si176": 1.886, "Si148": 1.887}, "bond_angles_degrees": [108.0, 108.5, 108.7, 109.6, 110.1, 111.9], "iao_charge": -1.0, "iao_charge_in_the_clean_stack": -1.07}, {"atom": "C161", "bonds_angstrom": {"Si173": 1.836, "Si174": 1.853, "Si146": 1.867}, "bond_angles_degrees": [112.0, 115.8, 116.8], "iao_charge": -0.85, "iao_charge_in_the_clean_stack": -1.08}, {"atom": "C164", "bonds_angstrom": {"Si169": 1.843, "Si180": 1.843, "Si149": 1.85}, "bond_angles_degrees": [114.0, 115.6, 116.5], "iao_charge": -0.86, "iao_charge_in_the_clean_stack": -1.1}], "distances_across_the_defect_angstrom": {"O222–C163": 3.21, "C163–C161": 3.37, "C161–C164": 3.41, "O222–C164": 3.41, "C163–C164": 3.45, "O222–C161": 3.66}, "new_bonds_angstrom": {"C163–H284": 1.09, "O222–H283": 0.96}, "largest_move_of_a_host_atom_angstrom": {"within 5 Å": 0.46, "beyond": 0.09}, "hirshfeld_spins": {"C164": -0.58, "C161": 0.58}, "localised_orbitals": [{"eV": 2.16, "spin": "down", "filling": 0.0, "share_on_the_near_atoms": 0.68, "largest_shares": {"C161": 0.54}}, {"eV": 2.24, "spin": "up", "filling": 0.0, "share_on_the_near_atoms": 0.71, "largest_shares": {"C164": 0.54}}], "included_correction_for_periodic_images_eV": 0.0}, {"charge": "−1", "net_spin_moment_mu_B": 1, "atoms": [{"atom": "H283", "bonds_angstrom": {"C163": 1.092}, "iao_charge": 0.18}, {"atom": "H284", "bonds_angstrom": {"C164": 1.094}, "iao_charge": 0.19}, {"atom": "O222", "bonds_angstrom": {"Si194": 1.594, "Si218": 1.835}, "bond_angles_degrees": [125.5], "iao_charge": -0.95, "iao_charge_in_the_clean_stack": -0.9}, {"atom": "C163", "bonds_angstrom": {"H283": 1.092, "Si179": 1.849, "Si148": 1.874, "Si176": 1.876}, "bond_angles_degrees": [106.0, 108.5, 109.5, 109.9, 111.2, 111.6], "iao_charge": -1.0, "iao_charge_in_the_clean_stack": -1.07}, {"atom": "C161", "bonds_angstrom": {"Si173": 1.835, "Si174": 1.857, "Si146": 1.861}, "bond_angles_degrees": [113.0, 116.0, 117.0], "iao_charge": -0.87, "iao_charge_in_the_clean_stack": -1.08}, {"atom": "C164", "bonds_angstrom": {"H284": 1.094, "Si169": 1.86, "Si180": 1.864, "Si149": 1.875}, "bond_angles_degrees": [103.7, 107.1, 108.7, 111.8, 112.3, 112.8], "iao_charge": -1.03, "iao_charge_in_the_clean_stack": -1.1}], "distances_across_the_defect_angstrom": {"C161–C164": 3.35, "C163–C161": 3.36, "C163–C164": 3.38, "O222–C164": 3.75, "O222–C163": 3.89, "O222–C161": 4.13}, "new_bonds_angstrom": {"C163–H283": 1.09, "C164–H284": 1.09, "Si218–O222": 1.83}, "largest_move_of_a_host_atom_angstrom": {"within 5 Å": 1.09, "beyond": 0.42}, "hirshfeld_spins": {"C161": 0.59}, "hyperfine_couplings_MHz": [{"atom": "C161", "isotope": "C-13", "isotropic": 92.2, "principal_values": [27.1, 27.3, 222.3]}, {"atom": "Si173", "isotope": "Si-29", "isotropic": 37.0, "principal_values": [34.1, 37.6, 39.4]}, {"atom": "Si174", "isotope": "Si-29", "isotropic": 35.1, "principal_values": [33.0, 35.0, 37.4]}, {"atom": "Si146", "isotope": "Si-29", "isotropic": 33.4, "principal_values": [32.3, 32.9, 34.9]}], "localised_orbitals": [{"eV": 2.33, "spin": "down", "filling": 0.0, "share_on_the_near_atoms": 0.76, "largest_shares": {"C161": 0.52}}], "included_correction_for_periodic_images_eV": 0.05, "near_atoms_angstrom": {"H283": [0.22, -0.28, -0.96], "H284": [-0.19, 1.44, -0.92], "C163": [1.04, -0.85, -1.4], "O222": [0.04, 0.72, 2.01], "O277": [2.38, -0.06, 0.86], "Si194": [1.57, 1.06, 1.75], "C161": [-2.21, 0.0, -1.39], "Si179": [2.64, -0.19, -0.73], "C164": [0.12, 2.4, -1.33], "Si176": [0.76, -2.63, -0.87], "O257": [-2.03, -1.83, 0.88], "Si173": [-2.32, -1.71, -0.73], "Si180": [1.82, 2.76, -0.66], "C158": [-1.07, -2.92, -1.41], "Si148": [0.98, -0.72, -3.27], "Si174": [-3.36, 1.24, -0.62], "O235": [-2.19, 0.19, 3.03], "Si146": [-2.01, 0.06, -3.24], "Si218": [-0.89, 1.08, 3.55], "Si169": [-1.16, 3.59, -0.69], "Si149": [0.12, 2.29, -3.2], "O224": [-0.53, -2.75, 2.97], "O229": [2.36, 1.03, 3.18], "O245": [0.2, 0.18, 4.44]}}, {"charge": "−2", "net_spin_moment_mu_B": 0, "atoms": [{"atom": "H283", "bonds_angstrom": {"C163": 1.096}, "iao_charge": 0.2}, {"atom": "H284", "bonds_angstrom": {"C164": 1.098}, "iao_charge": 0.21}, {"atom": "O222", "bonds_angstrom": {"Si194": 1.594, "Si218": 1.812}, "bond_angles_degrees": [127.1], "iao_charge": -0.95, "iao_charge_in_the_clean_stack": -0.9}, {"atom": "C163", "bonds_angstrom": {"H283": 1.096, "Si179": 1.837, "Si148": 1.866, "Si176": 1.871}, "bond_angles_degrees": [105.2, 106.6, 109.5, 111.3, 111.7, 112.1], "iao_charge": -1.01, "iao_charge_in_the_clean_stack": -1.07}, {"atom": "C161", "bonds_angstrom": {"Si173": 1.785, "Si146": 1.801, "Si174": 1.801}, "bond_angles_degrees": [110.2, 112.2, 113.5], "iao_charge": -1.24, "iao_charge_in_the_clean_stack": -1.08}, {"atom": "C164", "bonds_angstrom": {"H284": 1.098, "Si180": 1.851, "Si169": 1.855, "Si149": 1.868}, "bond_angles_degrees": [102.3, 105.8, 110.5, 112.2, 112.3, 113.0], "iao_charge": -1.04, "iao_charge_in_the_clean_stack": -1.1}], "distances_across_the_defect_angstrom": {"C161–C164": 3.24, "C163–C161": 3.26, "C163–C164": 3.39, "O222–C164": 3.77, "O222–C163": 3.91, "O222–C161": 4.05}, "new_bonds_angstrom": {"C163–H283": 1.1, "C164–H284": 1.1, "Si218–O222": 1.81}, "largest_move_of_a_host_atom_angstrom": {"within 5 Å": 1.12, "beyond": 0.41}, "localised_orbitals": [{"eV": 1.49, "spin": "both", "filling": 1.0, "share_on_the_near_atoms": 0.74, "largest_shares": {"C161": 0.49}}], "included_correction_for_periodic_images_eV": 0.38}], "hydrogen's_vibrations_in_r²SCAN": {"charge": "−1", "stretches_with_only_that_bond's_atoms_moving_per_cm": [{"bond": "C164–H284", "length_angstrom": 1.094, "with_H": {"harmonic": 3046, "anharmonic_fundamental": 2919}, "with_D": {"harmonic": 2236, "anharmonic_fundamental": 2168}}], "harmonic_modes_of_its_H_with_all_other_atoms_held_per_cm": [849, 889, 912, 1014, 2922, 2962], "their_zero_point_energy_eV": {"H": 0.592, "D": 0.419}}, "higher_forms_with_the_passivant": {"charge +4": {"r²SCAN": [{"eV_higher": 0.33, "net_spin_moment_mu_B": 0, "new_bonds_angstrom": {"Si148–O277": 1.86, "C161–C163": 1.51, "C163–C164": 1.49, "C163–O222": 1.33, "Si176–O277": 1.86, "Si179–Si194": 2.36, "O190–H283": 0.99, "O257–H284": 1.01}, "broken_bonds_angstrom": {"Si148–C163": 3.54, "C163–Si176": 3.83, "C163–Si179": 3.43, "Si194–O277": 3.12}}, {"eV_higher": 0.58, "net_spin_moment_mu_B": 0, "new_bonds_angstrom": {"Si148–O222": 1.84, "C161–C163": 1.5, "C163–C164": 1.47, "C163–Si194": 2.14, "Si176–O222": 1.92, "Si179–O222": 1.74, "O190–H284": 1.01, "O277–H283": 0.97}, "broken_bonds_angstrom": {"Si148–C163": 3.6, "C163–Si176": 3.88, "C163–Si179": 3.49, "Si194–O222": 3.25}}, {"eV_higher": 1.22, "net_spin_moment_mu_B": 0, "new_bonds_angstrom": {"Si148–O277": 1.85, "C161–C163": 1.51, "C163–C164": 1.51, "C163–O222": 1.32, "Si176–O277": 1.86, "Si179–Si194": 2.36, "O253–H284": 1.02, "O257–H283": 1.01}, "broken_bonds_angstrom": {"Si148–C163": 3.56, "C163–Si176": 3.84, "C163–Si179": 3.45, "Si194–O277": 3.13}}, {"eV_higher": 1.78, "net_spin_moment_mu_B": 0, "new_bonds_angstrom": {"Si148–O277": 1.85, "C161–C163": 1.51, "C163–C164": 1.5, "C163–O222": 1.32, "Si176–O277": 1.88, "Si179–Si194": 2.35, "O241–H284": 0.99, "O253–H283": 0.98}, "broken_bonds_angstrom": {"Si148–C163": 3.53, "C163–Si176": 3.84, "C163–Si179": 3.44, "Si194–O277": 3.11}}, {"eV_higher": 1.91, "net_spin_moment_mu_B": 0, "new_bonds_angstrom": {"Si148–O277": 1.84, "C161–C163": 1.51, "C163–C164": 1.48, "C163–O222": 1.34, "Si176–O277": 1.88, "Si179–Si194": 2.33, "O229–H284": 0.98, "O241–H283": 0.99}, "broken_bonds_angstrom": {"Si148–C163": 3.56, "C163–Si176": 3.85, "C163–Si179": 3.46, "Si194–O277": 3.02}}]}, "charge +3": {"HSE06": [{"eV_higher": 0.11, "net_spin_moment_mu_B": 1, "new_bonds_angstrom": {"Si148–O277": 1.83, "C161–C163": 1.54, "C163–C164": 1.53, "C163–O222": 1.4, "Si176–O277": 1.83, "Si179–Si194": 2.35, "O190–H283": 1.03, "O235–H284": 0.99}, "broken_bonds_angstrom": {"Si148–C163": 3.52, "C163–Si176": 3.84, "C163–Si179": 3.44, "Si194–O277": 3.1}}], "r²SCAN": [{"eV_higher": 0.23, "net_spin_moment_mu_B": 1, "new_bonds_angstrom": {"Si148–O277": 1.83, "C161–C163": 1.54, "C163–C164": 1.54, "C163–O222": 1.41, "Si176–O277": 1.84, "Si179–Si194": 2.36, "O190–H283": 1.04, "O235–H284": 0.99}, "broken_bonds_angstrom": {"Si148–C163": 3.52, "C163–Si176": 3.83, "C163–Si179": 3.44, "Si194–O277": 3.12}}, {"eV_higher": 0.45, "net_spin_moment_mu_B": 1, "new_bonds_angstrom": {"Si148–O222": 1.8, "C161–C163": 1.6, "C163–C164": 1.55, "C163–Si194": 2.0, "Si176–O222": 1.87, "Si179–O222": 1.78, "O234–H283": 1.02, "O257–H284": 1.01}, "broken_bonds_angstrom": {"Si148–C163": 3.66, "C163–Si176": 3.84, "C163–Si179": 3.39, "Si194–O222": 3.17}}, {"eV_higher": 0.95, "net_spin_moment_mu_B": 1, "new_bonds_angstrom": {"Si148–O222": 1.79, "C161–C163": 1.6, "C163–C164": 1.56, "C163–Si194": 2.03, "Si176–O222": 1.86, "Si179–O222": 1.78, "O250–H284": 0.99, "O257–H283": 0.99}, "broken_bonds_angstrom": {"Si148–C163": 3.64, "C163–Si176": 3.83, "C163–Si179": 3.41, "Si194–O222": 3.14}}, {"eV_higher": 1.06, "net_spin_moment_mu_B": 1, "new_bonds_angstrom": {"Si148–O222": 1.79, "C161–C163": 1.59, "C163–C164": 1.56, "C163–Si194": 2.0, "Si176–O222": 1.88, "Si179–O222": 1.78, "O229–H283": 1.02, "O253–H284": 1.02}, "broken_bonds_angstrom": {"Si148–C163": 3.64, "C163–Si176": 3.85, "C163–Si179": 3.42, "Si194–O222": 3.11}}]}, "charge 0": {"HSE06": [{"eV_higher": 0.06, "net_spin_moment_mu_B": 2, "new_bonds_angstrom": {"C164–H284": 1.1, "O222–H283": 0.96}}], "r²SCAN": [{"eV_higher": 0.06, "net_spin_moment_mu_B": 2, "new_bonds_angstrom": {"C164–H284": 1.1, "O222–H283": 0.96}}, {"eV_higher": 0.41, "net_spin_moment_mu_B": 0, "new_bonds_angstrom": {"C161–H284": 1.09, "C163–H283": 1.08, "C164–O222": 1.56}}, {"eV_higher": 0.48, "net_spin_moment_mu_B": 0, "new_bonds_angstrom": {"C164–H284": 1.09, "O222–H283": 0.96}}, {"eV_higher": 0.57, "net_spin_moment_mu_B": 0, "new_bonds_angstrom": {"C163–H284": 1.09, "O222–H283": 0.96}}, {"eV_higher": 1.34, "net_spin_moment_mu_B": 0, "new_bonds_angstrom": {"C163–H283": 1.1, "C164–H284": 1.1}}, {"eV_higher": 2.35, "net_spin_moment_mu_B": 2, "new_bonds_angstrom": {"O222–H283": 0.97, "O277–H284": 0.98}}, {"eV_higher": 3.99, "net_spin_moment_mu_B": 2, "new_bonds_angstrom": {"Si218–O222": 1.87, "O234–H283": 1.03, "O257–H284": 1.01}}, {"eV_higher": 4.29, "net_spin_moment_mu_B": 2, "new_bonds_angstrom": {"O234–H284": 1.02, "O277–H283": 0.98}}, {"eV_higher": 4.54, "net_spin_moment_mu_B": 2, "new_bonds_angstrom": {"Si218–O222": 1.81, "O253–H284": 1.01, "O257–H283": 1.02}}]}, "charge −1": {"r²SCAN": [{"eV_higher": 0.05, "net_spin_moment_mu_B": 1, "new_bonds_angstrom": {"C161–H284": 1.09, "C163–H283": 1.09, "Si218–O222": 1.85}}, {"eV_higher": 0.29, "net_spin_moment_mu_B": 1, "new_bonds_angstrom": {"C163–H284": 1.09, "O222–H283": 0.97}}, {"eV_higher": 0.32, "net_spin_moment_mu_B": 1, "new_bonds_angstrom": {"C161–H284": 1.1, "C163–H283": 1.09}}, {"eV_higher": 0.38, "net_spin_moment_mu_B": 1, "new_bonds_angstrom": {"C163–H284": 1.1, "O222–H283": 0.96}}, {"eV_higher": 0.42, "net_spin_moment_mu_B": 1, "new_bonds_angstrom": {"C161–H284": 1.1, "O222–H283": 0.96}}, {"eV_higher": 3.05, "net_spin_moment_mu_B": 1, "new_bonds_angstrom": {"O222–H283": 0.98, "O277–H284": 0.97}}, {"eV_higher": 4.58, "net_spin_moment_mu_B": 1, "new_bonds_angstrom": {"Si218–O222": 1.98, "O234–H283": 1.0, "O257–H284": 1.01}}, {"eV_higher": 5.0, "net_spin_moment_mu_B": 1, "new_bonds_angstrom": {"Si218–O222": 1.94, "O234–H284": 1.03, "O277–H283": 0.97}}, {"eV_higher": 5.13, "net_spin_moment_mu_B": 1, "new_bonds_angstrom": {"Si218–O222": 1.85, "O253–H284": 1.0, "O257–H283": 1.0}}]}, "charge −2": {"r²SCAN": [{"eV_higher": 0.06, "net_spin_moment_mu_B": 0, "new_bonds_angstrom": {"C161–H283": 1.1, "C163–H284": 1.09, "Si218–O222": 1.81}}, {"eV_higher": 0.21, "net_spin_moment_mu_B": 0, "new_bonds_angstrom": {"C161–H283": 1.09, "C164–H284": 1.09, "Si218–O222": 1.81}}, {"eV_higher": 0.75, "net_spin_moment_mu_B": 0, "new_bonds_angstrom": {"C163–H284": 1.1, "O222–H283": 0.97}}, {"eV_higher": 0.82, "net_spin_moment_mu_B": 0, "new_bonds_angstrom": {"C164–H284": 1.1, "O222–H283": 0.97}}, {"eV_higher": 0.88, "net_spin_moment_mu_B": 0, "new_bonds_angstrom": {"C161–H284": 1.1, "O222–H283": 0.98}}, {"eV_higher": 3.59, "net_spin_moment_mu_B": 0, "new_bonds_angstrom": {"O222–H283": 0.98, "O277–H284": 0.98}}, {"eV_higher": 5.27, "net_spin_moment_mu_B": 0, "new_bonds_angstrom": {"Si218–O222": 1.94, "O234–H283": 1.0, "O257–H284": 1.01}}, {"eV_higher": 5.68, "net_spin_moment_mu_B": 0, "new_bonds_angstrom": {"Si218–O222": 1.91, "O234–H284": 1.02, "O277–H283": 0.98}}, {"eV_higher": 5.85, "net_spin_moment_mu_B": 0, "new_bonds_angstrom": {"Si218–O222": 1.84, "O253–H284": 1.0, "O257–H283": 1.01}}]}}, "charges_tried_and_not_held_with_the_passivant": {"r²SCAN": {"+1": "a hole lay in the stack's own filled states, wholly or in part"}}, "run_times": ["r²SCAN relaxation in our DFT code, 80 runs (281 to 283 atoms): 48 to 1,312 s each on 16 vCPUs (AMD EPYC, AMD EPYC 9755, Intel Xeon, Intel Xeon 6975P-C, Intel Xeon Platinum 8375C).", "search of the defect's forms with the learned potential PET-MAD, 6 runs (281 to 283 atoms): 410 to 1,188 s each on 16 vCPUs (AMD EPYC, Intel Xeon).", "r²SCAN single point with a search for lower states in our DFT code, 11 runs (281 to 283 atoms): 88 to 508 s each on 16 vCPUs (AMD EPYC, Intel Xeon).", "r²SCAN rough single points on the proposed forms in our DFT code, 22 runs (281 to 283 atoms): 28 to 308 s each on 16 vCPUs (AMD EPYC, AMD EPYC 9755, Intel Xeon, Intel Xeon Platinum 8259CL).", "relaxations with a learned potential, and not DFT, 28 runs (281 to 283 atoms): 6 to 19 s each on one shared H100.", "HSE06 relaxation in our DFT code, 16 runs (281 to 283 atoms): 197 to 2,613 s each on 16 vCPUs (AMD EPYC, Intel Xeon).", "HSE06 single point with a search for lower states in our DFT code, 4 runs (282 to 283 atoms): 28 to 41 s each on one H200.", "HSE06 single point with a search for lower states in our DFT code, 7 runs (281 atoms): 554 to 3,361 s each on 32 vCPUs (AMD EPYC, AMD EPYC 9755, Intel Xeon).", "r²SCAN relaxation in our DFT code, 80 runs (281 to 283 atoms): 10 to 33 s each on one H100.", "r²SCAN single point with a search for lower states in our DFT code, 8 runs (281 to 283 atoms): 11 to 25 s each on one H100.", "HSE06 relaxation in our DFT code, 11 runs (281 to 283 atoms): 16 to 43 s each on one H100.", "HSE06 single point with a search for lower states in our DFT code, 7 runs (281 to 283 atoms): 30 to 43 s each on one H100.", "HISS single point with a search for lower states in our DFT code, 10 runs (281 to 283 atoms): 45 to 89 s each on one H100.", "HISS single point with a search for lower states in our DFT code (282 atoms): 53 s on one H200.", "HISS single point with a search for lower states in our DFT code, 3 runs (281 atoms): 913 to 2,638 s each on 32 vCPUs (AMD EPYC 9755).", "TASK single point with a search for lower states in our DFT code, 7 runs (281 to 283 atoms): 11 to 17 s each on one H100.", "TASK single point with a search for lower states in our DFT code, 7 runs (281 to 282 atoms): 84 to 1,047 s each on 16 vCPUs (AMD EPYC, AMD EPYC 9755, Intel Xeon).", "r²SCAN displacements of hydrogen in our DFT code (283 atoms): 1,401 s on 16 vCPUs (AMD EPYC 9755)."]}